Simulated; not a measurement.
{"formula": "Ga2Se3", "space_group": "Cc", "property": "point defect", "of": {"defect": "F on Se's site", "site": ["Se", "4a", 0.1342, 0.4146, 0.3631]}, "method": {"name": "DD-RSH-CAM supercell at one k-point, with the atoms held where r²SCAN left them after a search in PBEsol, and corrected for its size", "program": "VASP 6.6.1, with our DFT code for the band gap and the permittivities, and pydefect 0.10.1 for the correction", "known_error": "Seventeen donors' levels were 0.19 eV from measured ones on average, but the six deeper than 0.1 eV were 0.4 off and the worst 1.7."}, "notes": ["VASP then ran DD-RSH-CAM on four of the defect's structures and on the perfect cell, with the atoms held. Those are the states that were stable in r²SCAN or might become so, and the hybrid hasn't tested any other charge. The valence-band top is the perfect cell's highest level, moved by r²SCAN's step from its k-point to the true top, and the gap of 2.5 eV is DD-RSH-CAM's by our DFT code. DD-RSH-CAM's share of exact exchange falls from 100% at short range to 14% at long range, which is the inverse of the crystal's electronic permittivity, and is half way between at 0.4 Å.", "Only the nearest neighbours are listed, so longer bonds may be left out.", "The remaining notes are on the crystal's structure and ground state.", "The gap in r²SCAN is typically 20 to 30% too narrow, by our tests."], "caution": "Some of these results are doubtful; see the notes after them.", "structure": {"cell": {"a": 6.727, "b": 11.829, "c": 6.696, "beta": 108.6}, "sites": [["Ga", "4a", 0, 0.085, 0], ["Ga", "4a", 0.032, 0.2514, 0.5036], ["Se", "4a", 0.1342, 0.4146, 0.3631], ["Se", "4a", 0.145, 0.2565, 0.8898], ["Se", "4a", 0.1617, 0.0782, 0.3849]], "relaxed_in": "r²SCAN", "starting_structure": "a measured one from the Crystallography Open Database"}, "values": {"host_band_gap_eV": 2.52, "stable_charges": [1, -1], "transition_levels": [{"charges": "+1/-1", "above_valence_band_eV": 1.78, "below_conduction_band_eV": 0.74}]}, "ground_state": {"method": "r²SCAN", "program": "our DFT code", "energy_above_hull_meV_per_atom": 0, "magnetic_order": "none"}, "notes_on_the_results": {"notes": ["Charges from +1 to −1 were calculated, in a supercell of 50 atoms whose images lie 10.9 Å apart. There, at one mean-value k-point, away from Γ, VASP relaxed eleven defect structures with PBEsol, and then, with r²SCAN, the best at each charge that the defect held. A relaxation stops, often at its first step in the second functional, once it is predicted to gain under 4 meV more in the first or 8 meV in the second, and that gain is counted. One that runs out of steps may have up to 50 meV left. The size correction (after Kumagai and Oba) uses a static permittivity of 9.5 to 12.0 by axis. Of three sites it is on the one that is lowest at a charge of +1, by 1.00 and 1.04 eV in PBEsol. Its other charges were started only there, and on another site its levels may differ.", "As the Fermi level rises through the gap, the defect's charge goes from +1 to −1. (+1/−1) lies 1.78 eV above the valence-band top and 0.74 eV below the conduction-band bottom. It takes more than one electron at once (negative U), and there the charge 0 lies 0.18 eV higher.", "Counting from the valence-band top, the study from r²SCAN's energies, in HSE06's gap of 2.1 eV, has (+1/0) at 1.41 eV; (0/−1) unsettled at 1.44 eV. That puts (+1/0) 0.70 eV below HSE06's conduction-band bottom. That study's energy at a charge of 0 isn't plain r²SCAN's, whose self-interaction tends to spread a carrier. The trapped electron's energy is taken from its orbital, as calculated in the same structure without that carrier. Not all of that study's levels are settled.", "At a charge of +1, it has 2 Ga at 1.97 Å, where Se had 2 Ga at 2.34 Å, and lies 1.0 Å off the site. At a charge of −1, it has 2 Ga at 1.82 to 2.28 Å, where Se had 2 Ga at 2.34 Å, and lies 1.0 Å off the site, and one Ga atom has moved 0.9 Å towards the defect's site.", "At a charge of −1, DD-RSH-CAM leaves a force of 0.7 eV/Å, net of any in the perfect cell, on an atom, so that state might gain up to some tenths of an eV by relaxing. With self-interaction taken out, the study in r²SCAN traps an electron 0.70 eV from the conduction-band bottom, at a charge of 0. Methods can differ by half an eV or more on such a carrier, even on one structure.", "The remaining notes are on the crystal's structure and ground state.", "Only estimates put some other structures of this formula higher, so one may still be lower. They rest partly on a stored DFT result in VASP's r²SCAN, shifted by a fit to the scale of our DFT code's r²SCAN, and partly on a structure that a learned potential relaxed, and DFT didn't."]}, "run_times": {"this_property": ["Our DFT code, r²SCAN DFPT permittivity and Born charges with their ground state (10 atoms, 4×4×4 k-mesh, 6×6×6 k-mesh for the density and further k-points of its own for the field's response): 11 min on 4 vCPUs (Intel Xeon Platinum 8175M).", "Our DFT code, RPA@r²SCAN dielectric matrix at one q-point with its ground state (10 atoms, 3 k-points, 1,053 empty bands, 150 eV screening cutoff): 19 s on 16 vCPUs (AMD EPYC).", "Our DFT code, DD-RSH-CAM single point (10 atoms, 36 k-points): 92 s on 16 vCPUs (AMD EPYC).", "Our DFT code, DD-RSH-CAM's screened stand-in single point with band energies (10 atoms, 36 k-points, bands at 1 k-point): 83 s on 16 vCPUs (AMD EPYC).", "Our DFT code, r²SCAN single point (10 atoms, 36 k-points): 5 s on 4 vCPUs (AMD EPYC 9R05).", "Our DFT code, HSE06 single point with band energies (10 atoms, 36 k-points, bands at 1 k-point): 69 s on 16 vCPUs (AMD EPYC).", "Our DFT code, r²SCAN single point with band energies (10 atoms, 80 k-points, bands at 4 k-points): 47 s on 4 vCPUs (Intel Xeon).", "Our DFT code, r²SCAN DFPT Γ-point phonons, permittivity and Born charges with their ground state (10 atoms, 4×4×4 k-mesh, 6×6×6 k-mesh for the density and further k-points of its own for the field's response): 2.1 min on 16 vCPUs (AMD EPYC).", "pydefect, finite-size charge corrections, 15 runs: 1 to 4 s each on 4 vCPUs, summing to 37 s.", "Its runs, timed or not, include those on the perfect crystal, and the semilocal search for the defect's structures."]}}